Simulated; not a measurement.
{"property": "XPS core-level shifts at a defect", "host": "wurtzite AlN", "formula": "AlN", "space_group": "P6_3mc", "defect": "O on a site of N next to Zn on a site of Al", "symbol": "O_N–Zn_Al(0)", "charge": 0, "series": ["Core-level shifts of Zn in wurtzite AlN", "Core-level shifts of O in wurtzite AlN", "Core-level shifts of the host's atoms around a guest on a site of N next to Zn on a site of Al in wurtzite AlN"], "method": "Every value is calculated by DFT, and not measured, in the plane-wave PAW program VASP 6.6.1. The cell has 160 sites, on a lattice from r²SCAN in our DFT code, with one mean-value k-point, a cutoff of 410 eV, a finer grid for the density than usual and the PAW files Al_GW, N, O and Zn. The start is the lowest state of this charge in an earlier search of many sites, shapes and spins, in r²SCAN and HSE06. Its relaxation is in the meta-GGA r²SCAN, as a closed shell. That state's bonds, charges and core levels are used to choose at most three atoms, within 5.5 Å of the defect. On that structure, r²SCAN, the screened hybrid HSE06 and the GGA PBEsol give each one's binding energy as the difference of two total energies (ΔSCF), without and with a whole core hole. Its electron leaves the cell, the valence electrons relax, and the atoms and the other core electrons are held. The hole has no spin, and there is no spin–orbit coupling. Such an energy holds a constant of the PAW file, so only its shift is given, from a reference in the same supercell. Our own code aligns each cell with the perfect one by its far atoms' core levels, and takes out the potential of a charged defect's images, as Kumagai and Oba's point charges (Phys. Rev. B 89, 195205) in the crystal's calculated static permittivity. Bader charges are from critic2, with the smooth valence density summed in the whole density's basins, so they can differ from all-electron ones. The warm-ups start from neutral atoms' density, which in a charged cell draws a harmless warning from VASP's mixer (BRMIX).", "definitions": "A positive shift is to a higher binding energy. It's that between two peaks of one sample, with one Fermi level, in the limit of few defects. A defect that moves the Fermi level also moves all the peaks together, which isn't counted. A charged defect's own potential is counted, with no screening by free carriers or by a nearby defect of the other sign. The initial-state part is from the Kohn–Sham core level in the ground state, and the screening part is the rest, which is negative where the electrons screen the hole better than at the reference. The final state is the one that an SCF with a closed shell reached, and there are no satellites, widths or intensities. Few atoms lie beside a dilute defect, so a shift doesn't show that its peak could be seen. A small v is a vacancy.", "lab_check": "This method missed its lab check, whose mark was a mean miss of 25%. On 36 shifts of a host's atom with one or two known bonds changed, r²SCAN's mean miss was 0.63 eV, or 56% of the measured shifts' mean size (59% in HSE06 and 52% in PBEsol). Of the 34 that were measured at 0.3 eV or more, it gave 33 the right sign and 1 almost no shift, but it gave the smaller shift of Si–H in silicon the wrong sign. All are lines of O, C, Si, Ge or As, so no metal's line was checked, and none was measured at a lone defect in a bulk crystal. They are of the same bond at a surface, at an interface or in a film, where its strain, screening and charge differ. Our shift was too large in 13 of the 14 where our defect was charged (mostly O–H), and too small in 15 of the 22 where it was neutral. On 6 shifts between two forms of a guest, mostly in heavily doped or implanted samples, r²SCAN's mean miss was 2.55 eV (89%), with every sign right. Most of that miss is from two shifts in SiO₂ between forms of opposite charge, which it made about 2.5 times too large.", "known_error": "In our tests in r²SCAN, a cell about twice as large moved 35 shifts at 16 charged defects by a mean 0.02 eV (1.5% of their mean size) and at most 0.08, and 12 shifts at 6 neutral ones by a mean 0.04 eV (6%) and at most 0.15, at a deep defect in silicon. A cutoff of 600 eV with harder PAW files for the light elements moved 20 shifts by a mean 0.01 eV (0.7%). Like atoms' core levels in the perfect cells differ by up to 0.04 eV, and mostly by under 0.01, so a shift of under 0.1 eV means little. Searching 61 defects again, with three times the random moves, found a lower state at 7 of their 183 stable charges (4%).", "notes": ["In our tests on a few gas molecules, the frozen core of this PAW file for Al put two Al 2p shifts a mean 0.15 eV (12%) off all-electron ΔSCF's in PySCF."], "lines": [{"line": "Zn 2p", "atom": "Zn1", "which": "the defect's own Zn", "neighbours_in_r²SCAN": "3 N at 1.96 to 1.98 Å and 1 O at 2.25 Å", "Bader_charge_in_r²SCAN_e": 1.08, "against": "the line of Zn_Al(-1) in the same crystal", "shift_eV": {"r²SCAN": 1.13, "HSE06": 1.13, "PBEsol": 1.06}, "agreement_between_methods": "The three methods agree on the sign. They span 0.07 eV, or 6% of their mean size.", "parts_in_r²SCAN_eV": {"initial_state": 1.05, "screening": 0.08}, "alignment_and_images_included_in_r²SCAN_eV": 0.41, "reference_sites_in_r²SCAN": [{"neighbours": "4 N at 2.02 to 2.03 Å", "Bader_charge_e": 1.08}]}, {"line": "O 1s", "atom": "O2", "which": "the defect's own O", "neighbours_in_r²SCAN": "3 Al at 1.87 to 1.88 Å and 1 Zn at 2.25 Å", "Bader_charge_in_r²SCAN_e": -1.68, "against": "the line of O_N(+1) in the same crystal", "shift_eV": {"r²SCAN": -1.16, "HSE06": -1.15, "PBEsol": -1.11}, "agreement_between_methods": "The three methods agree on the sign. They span 0.05 eV, or 4% of their mean size.", "parts_in_r²SCAN_eV": {"initial_state": -1.16, "screening": 0.0}, "alignment_and_images_included_in_r²SCAN_eV": -0.45, "reference_sites_in_r²SCAN": [{"neighbours": "4 Al at 1.95 to 1.98 Å", "Bader_charge_e": -1.74}]}, {"line": "Al 2p", "atom": "Al3", "which": "the Al whose bonds the defect changes most, or one of several such, which is on or near a site of its own, 1.9 Å from the nearest part of the defect", "neighbours_in_r²SCAN": "1 O at 1.87 Å and 3 N at 1.87 to 1.88 Å", "Bader_charge_in_r²SCAN_e": 2.43, "against": "the line of Al in the perfect crystal", "shift_eV": {"r²SCAN": 0.61, "HSE06": 0.62, "PBEsol": 0.57}, "agreement_between_methods": "The three methods agree on the sign. They span 0.05 eV, or 8% of their mean size.", "parts_in_r²SCAN_eV": {"initial_state": 0.53, "screening": 0.08}, "alignment_and_images_included_in_r²SCAN_eV": -0.03, "reference_sites_in_r²SCAN": [{"neighbours": "4 N at 1.89 to 1.90 Å", "Bader_charge_e": 2.41}]}], "structure_in_r²SCAN": {"shape": "One Zn lies on a 4-fold site of Al, with 3 N at 1.96 to 1.98 Å and 1 O at 2.25 Å. One O lies on a 4-fold site of N, with 3 Al at 1.87 to 1.88 Å and 1 Zn at 2.25 Å. Those two atoms are 2.25 Å apart.", "largest_force_eV_per_Å": 0.02, "triplet_above_the_closed_shell_at_this_structure_and_k_point_eV": 5.31, "nearest_and_most_shifted_atoms": {"columns": "atom, x, y and z (Å from the defect's middle), Bader charge (e), and initial-state shift (eV; Al 2p, N 1s, O 1s and Zn 2p) from its own site in the perfect crystal, or for one of the defect's own atoms from its reference", "rows": ["Zn1 -0.919 0.532 0.365 +1.08 +1.05", "O2 0.920 -0.532 -0.365 -1.68 -1.16", "Al3 0.776 -2.272 0.299 +2.43 +0.53", "Al4 2.352 0.464 0.301 +2.43 +0.52", "Al5 0.772 -0.446 -2.241 +2.42 +0.50", "N6 -2.437 -0.503 -0.331 -2.23 -0.28", "N7 -0.784 2.365 -0.331 -2.23 -0.28", "N8 -0.782 0.452 2.337 -2.23 -0.18", "N9 3.872 -0.445 -0.294 -2.41 +0.10", "N10 0.765 -2.237 -2.774 -2.41 +0.15", "N11 2.319 0.455 -2.774 -2.41 +0.15", "N12 2.326 -3.134 -0.294 -2.41 +0.11", "Al13 -3.906 0.447 0.297 +2.41 -0.18", "Al14 -2.341 3.163 0.298 +2.41 -0.18", "Al15 -0.788 2.253 2.810 +2.41 -0.16", "Al16 -2.345 -0.443 2.809 +2.41 -0.16", "Al17 0.755 3.162 0.303 +2.41 -0.18", "Al18 -2.358 -2.235 0.302 +2.41 -0.18"]}, "references": {"O_N(+1)": "One O lies on a 4-fold site of N, with 4 Al at 1.95 to 1.98 Å.", "Zn_Al(-1)": "One Zn lies on a 4-fold site of Al, with 4 N at 2.02 to 2.03 Å."}, "primitive_cell_Å": ["3.1071 0.0000 0.0000", "-1.5536 2.6908 0.0000", "0.0000 0.0000 4.9789"], "supercell_matrix": [[-4, 0, 0], [1, -2, 2], [2, 5, 0]], "nearest_image_Å": 12.4}, "run_times": ["r²SCAN relaxation in VASP, with core levels and a triplet's single point, 3 runs (160 atoms): 287 to 403 s each on 16 vCPUs (AMD EPYC, Intel Xeon).", "r²SCAN relaxation of the perfect cell in VASP, with core levels (160 atoms): 212 s on 16 vCPUs (AMD EPYC).", "r²SCAN single point in VASP, and its Bader charges in critic2, 4 runs (160 atoms): 268 to 614 s each on 16 vCPUs (AMD EPYC).", "r²SCAN single points without a core hole and with each, in VASP, from a semilocal warm-up, 5 runs (160 atoms): 282 to 600 s each on 16 vCPUs (AMD EPYC, Intel Xeon).", "HSE06 single point without a core hole, in VASP, from a semilocal warm-up, 4 runs (160 atoms): 493 to 705 s each on 16 vCPUs (AMD EPYC, Intel Xeon).", "HSE06 single point with a core hole, in VASP, from a semilocal warm-up, 7 runs (160 atoms): 332 to 930 s each on 16 vCPUs (AMD EPYC, Intel Xeon).", "PBEsol single points without a core hole and with each, in VASP, from a semilocal warm-up, 5 runs (160 atoms): 110 to 476 s each on 16 vCPUs (AMD EPYC).", "PBEsol single point without a core hole, in VASP, from a semilocal warm-up (160 atoms): 184 s on 16 vCPUs (AMD EPYC)."]}